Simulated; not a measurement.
{"material": "ZrO2 with Gd on 12.5% of the cation sites and compensating vacancies on 3.12% of the O sites, stress-free", "series": ["Fluorite oxides with 4 Gd on cation sites and 2 anion vacancies, in a cell of 32 formula units, stress-free: the host changes", "ZrO2 with 4 X on cation sites and 2 anion vacancies, in a cell of 32 formula units, stress-free: the element X changes", "ZrO2 with 2n Gd on cation sites and n anion vacancies, in a cell of 32 formula units, stress-free: the number n changes"], "method": "Plane-wave PAW DFT in our DFT code, with static nuclei, in a neutral periodic cell of 32 formula units, Zr28Gd4O62. Structures were searched with the learned potential PET-MAD, which also proposed the steps, and relaxed on r²SCAN+rVV10's forces at the k-point (¼, ¼, ¼). Values in r²SCAN, PBEsol and LDA are each relaxed again in that functional, on its own lattice, and HSE06's are single points on the r²SCAN+rVV10 structures. Energies, gaps and charges are taken on four k-points that include Γ, after a search for lower electronic states, which also tries spin in the main method, and in the others if the gap is narrow. A gap is between the last filled and the first empty level there, a defect's included. The smooth cutoff is centred at 570 eV, or 510 eV in HSE06. The cell's edges are free and its angles held. The polar phase's long axis is a, its polar and spacer layers alternate along b, and its polar axis is c. Space groups are those of the pure oxides. The starting state was tested for a plateau by relaxing its atoms further, towards 0.001 eV/Å, and then its cell if they moved, and any fall of over 0.5 meV per formula unit was kept. The reversed states and any minimum on a route weren't tested so. The cations are in one fixed quasi-random arrangement. The 4f shell of Gd is held in the core. Coordinations are Hoppe's effective ones, with their weighted bond lengths. The dopants' and vacancies' sites aren't searched again in the reversed state, so it can differ in energy. Uniform reversal is a climbing elastic band on which the rows of anions along c are held in step, as is the ions' net shift along a and b. The atoms are otherwise free. A barrier is its top over the starting state. That top wasn't tested for a second unstable direction, so a lower way may lie beside it. The polarisation is half the charge that a reversal moves along c, by Berry phases. Those phases, and the images' and the reversed state's energies, are at (¼, ¼, ¼). The steepest slope is the field along c at which the band's own path would run downhill throughout. Nothing is relaxed in a field, so it only estimates the intrinsic coercive field. Real films switch by nuclei and moving walls, at lower fields.", "known_errors": ["The checks against measurements give mean differences, for r²SCAN+rVV10 unless another method is named. Our marks were set beforehand. A value's is in brackets, and changes between compositions or stresses have to be within 50% of their size, with 80% going the right way.", "The polarisation by the tetragonal route, against spontaneous ones inferred from Y-doped HfO2 films: 12% off on 3 values (mark 20%). This met our marks.", "That polarisation, against √3 times the remanent one of (111) HfO2 films with Ce, Y or Zr: 2.1 times as large on 5 values (mark 20%); the changes are 46% off; 2 of 2 go the right way. This missed our marks. A remanent value counts only the part of a film that is polar and switches.", "The steepest slope of a uniform reversal's energy against its polarisation, on the route where it's least, against the coercive fields along c of (111) HfO2 films with Ce, Y or Zr: 7.7 times as large on 5 values (mark 50%). This missed our marks. Films switch by nuclei and moving walls.", "Barriers have no measured values. Other dopants weren't checked, nor the effects of vacancies or strain.", "VASP's r²SCAN+rVV10 differs by 4% on 22 barriers (of 74 meV per formula unit on average).", "In undoped crystals, on 24 barriers (of 106 meV per formula unit on average), the differences from the RPA are 5% for r²SCAN+rVV10, 7% for r²SCAN, 5% for PBEsol, 9% for LDA and 12% for HSE06.", "The free path is searched twice, the second time harder, and the lower sound one is kept. ", "Our DFT code warns that the Berry phases' mesh is coarse, but 2×2×4 k-points changed 15 polarisations by 0.3% at most.", "Another quasi-random arrangement of the dopants changed 48 uniform barriers by 11% on average, and 37 meV per formula unit at most."], "doubts": ["Some of these results are doubtful; see the notes after them."], "starting_state": {"r²SCAN+rVV10": {"a_b_c_A": [5.293, 5.11, 5.166], "volume_per_cation_site_A3": 34.94, "by_element": {"Gd": {"coordination": 6.9, "bond_A": 2.33, "bader_charge_e": 2.21}, "Zr": {"coordination": 6.5, "bond_A": 2.137, "bader_charge_e": 2.68}, "O": {"coordination": 3.3, "bond_A": 2.15, "bader_charge_e": -1.35}}, "mean_anion_shifts_from_fluorite_A": {"tetragonal_along_a": 0.312, "polar_along_c": 0.24, "antipolar_along_c": 0.231}}, "gap_eV": {"r²SCAN+rVV10": 3.91, "HSE06": 5.01}}, "uniform_reversal": {"by the tetragonal structure": {"motion": "The threefold oxygens go back through their fluorite sites, and the same layers end polar.", "no_band_to_a_reversed_state": "In r²SCAN+rVV10 the reversed state relaxed to a structure nearer to the tetragonal phase. It ended 0.26 Å rms from the pure tetragonal phase, with 2 atoms over 0.7 Å from its sites, and 14% of the way to the antipolar phase.", "r²SCAN+rVV10": {"tetragonal_minimum": "a distorted one, in which only 57% of the Hf and Zr that could have eight bonds keep them", "anions'_mean_travel_against_the_cations_A": 0.22, "effective_charge_of_an_anion_over_that_travel_e": -2.01, "images": {"charge_switched_uC_per_cm2": [0.0, 5.1, 11.0, 17.7, 25.8, 34.3, 39.4], "energy_meV_per_formula_unit": [0.0, 3.0, 5.9, 1.1, -13.6, -28.3, -32.7], "largest_force_left_eV_per_A": 0.07}}, "top": {"r²SCAN+rVV10": {"a_b_c_A": [5.258, 5.124, 5.165], "volume_per_cation_site_A3": 34.79, "by_element": {"Gd": {"coordination": 7.1, "bond_A": 2.339, "bader_charge_e": 2.22}, "Zr": {"coordination": 6.4, "bond_A": 2.136, "bader_charge_e": 2.68}, "O": {"coordination": 3.3, "bond_A": 2.151, "bader_charge_e": -1.35}}, "mean_anion_shifts_from_fluorite_A": {"tetragonal_along_a": 0.271, "polar_along_c": 0.169, "antipolar_along_c": 0.145}}, "gap_eV": {"r²SCAN+rVV10": 4.11, "HSE06": 5.21}}}, "with the layers changing roles": {"motion": "The spacer layers turn polar as the polar ones turn into spacers. Halfway is the Pbcn structure, or the tetragonal one where the antipolar shift vanishes.", "no_band_to_a_reversed_state": "In r²SCAN+rVV10 the reversed state relaxed to a structure nearer to the tetragonal phase. It ended 0.26 Å rms from the pure tetragonal phase, with 2 atoms over 0.7 Å from its sites, and 14% of the way to the antipolar phase."}, "across the cation planes": {"motion": "The threefold oxygens go on through a plane of cations, by the Pbcm structure. That moves charge the opposite way to the other two routes.", "no_band_to_a_reversed_state": "In r²SCAN+rVV10 the reversed state relaxed to a structure nearer to the tetragonal phase. It ended 0.22 Å rms from the pure tetragonal phase, with 0 atoms over 0.7 Å from its sites, and 14% of the way to the polar phase."}}, "notes_on_the_results": {"doubts": ["Of two searches for the stress-free polar phase, before any neutral vacancy was added, the less distorted cell was kept, which lay 16% of the way to another phase or variant. The other, at 45%, was 22 meV per formula unit lower in r²SCAN+rVV10."]}, "run_times": ["tighter r²SCAN+rVV10 relaxations of the phases in our DFT code, 12 runs (94 atoms): 52 to 187 s each on 8 vCPUs (Intel Xeon).", "one route's r²SCAN+rVV10 relaxations and elastic bands in our DFT code, with starts and steps from PET-MAD, 3 runs (94 atoms): 400 to 1,781 s each on 4 vCPUs (AMD EPYC).", "r²SCAN+rVV10 single points in our DFT code, with a search for lower electronic states and Bader charges (94 atoms): 453 s on 16 vCPUs (AMD EPYC).", "the phases, bands and saddle relaxed again in r²SCAN, in our DFT code, with steps from PET-MAD (94 atoms): 211 s on 8 vCPUs (AMD EPYC).", "tighter r²SCAN relaxations of the phases in our DFT code (94 atoms): 167 s on 8 vCPUs (AMD EPYC).", "r²SCAN single points in our DFT code, with a search for lower electronic states (94 atoms): 187 s on 16 vCPUs (AMD EPYC).", "the phases, bands and saddle relaxed again in PBEsol, in our DFT code, with steps from PET-MAD (94 atoms): 174 s on 8 vCPUs (AMD EPYC).", "tighter PBEsol relaxations of the phases in our DFT code (94 atoms): 252 s on 8 vCPUs (AMD EPYC).", "PBEsol single points in our DFT code, with a search for lower electronic states (94 atoms): 99 s on 16 vCPUs (AMD EPYC).", "the phases, bands and saddle relaxed again in LDA, in our DFT code, with steps from PET-MAD (94 atoms): 173 s on 8 vCPUs (AMD EPYC).", "tighter LDA relaxations of the phases in our DFT code (94 atoms): 101 s on 8 vCPUs (AMD EPYC).", "LDA single points in our DFT code, with a search for lower electronic states (94 atoms): 86 s on 16 vCPUs (AMD EPYC).", "HSE06 single points in our DFT code, with a search for lower electronic states (94 atoms): 64 s on one H200.", "r²SCAN+rVV10 single points in our DFT code, with a search for lower electronic states and Berry phases (94 atoms): 296 s on 8 vCPUs (AMD EPYC).", "r²SCAN+rVV10 single points in our DFT code, with a search for lower electronic states, 2 runs (94 atoms): 129 to 132 s each on 8 vCPUs (AMD EPYC)."]}